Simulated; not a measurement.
{"formula": "TlFeHfS3", "space_group": "Cmcm", "property": "band gap", "method": {"name": "HSE06, without phonons or spin–orbit coupling", "program": "dft", "known_error": "In our tests HSE06 left no gap in two magnets that are measured to have one of about 1 eV or more."}, "notes": ["The calculation keeps the crystal's symmetry, so it could miss a gap that needs orbitals or charges to order, or atoms to pair.", "The remaining notes are on the crystal's structure and ground state.", "Without a U, r²SCAN can turn an insulating sulfide or selenide with moments into a metal, as r²SCAN did GaV₄S₈ in our tests, though most such metals had no gap in HSE06 either.", "r²SCAN can give a metal moments that are too large, or that the real one lacks, and can choose the wrong order.", "r²SCAN puts the magnetic metals Cr, Fe and Co too low in energy beside many of their compounds, so this crystal's energy above the hull may be too high."], "caution": "The crystal's structure or ground state is in some doubt; see the notes after the results.", "structure": {"cell": {"a": 3.702, "b": 14.403, "c": 9.713}, "sites": [["Tl", "4c", 0, 0.2563, 0.25], ["Fe", "4c", 0, 0.5355, 0.25], ["Hf", "4a", 0, 0, 0], ["S", "4c", 0, 0.9373, 0.25], ["S", "8f", 0, 0.3801, 0.5498]], "relaxed_in": "r²SCAN", "starting_structure": "a calculated one from the Alexandria database"}, "values": {"band_gap_eV": 0.0}, "ground_state": {"method": "r²SCAN", "program": "dft", "energy_above_hull_meV_per_atom": 35, "band_gap_eV": 0.0, "band_gap_with_spin_orbit_eV": 0.0, "magnetic_order": "antiferromagnetic", "kind_of_order_is_decided_in_this_method": false}, "notes_on_the_results": {"notes": ["The valence and conduction bands overlap, by at least 0.09 eV.", "The remaining notes are on the crystal's structure and ground state.", "The magnetic order is undecided, since the lowest states are too close to rank with confidence."]}, "run_times": {"this_property": ["HSE06 single point with band energies, 2 runs (24 atoms, 32 k-points, bands at 8 k-points, spin-polarised): 3.1 to 3.5 min each on 32 vCPUs (Intel Xeon).", "PBEsol+U single point, 2 runs (24 atoms, 6 k-points, spin-polarised): 20 to 21 s each on 4 vCPUs (Intel Xeon).", "PBEsol+U search for the lowest filling of the orbitals (24 atoms, 6 k-points, spin-polarised, light settings): 8.5 min on 4 vCPUs (Intel Xeon).", "Together these used 4.1 vCPU-hours."]}}